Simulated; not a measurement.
{"formula": "Na2CeTeO6", "space_group": "R-3", "property": "relaxed structure and formation energy", "method": {"name": "r²SCAN", "program": "dft", "known_error": "On oxides and halides in our tests, it missed measured formation enthalpies by 0.07 eV per atom and volumes by 1% on average. Its competing phases and elements may have used any of our builds. Put on one zero, their energies agreed within 0.13 meV per atom in nine of ten, but about one magnetic run in fifty ended in another state."}, "notes": ["A learned potential took the relaxation's first steps, and DFT finished it. No distortion of lower symmetry was looked for, except any that an order of spins or orbitals brings, so the crystal may be unstable against one.", "The values with spin–orbit coupling rest on a further run, with no atom moved. All the others leave it out.", "The hull is built from a list of measured and predicted phases of these elements, in the same method. Most of those were relaxed by a learned potential and then loosely by DFT, which in a few left the potential's cell as it was.", "Through its 9 O, Na shares faces with 1 Ce and 1 Te, edges with 6 Na, 3 Ce and 3 Te, and corners with 6 Na. Through its 6 O, Ce shares faces with 2 Na, edges with 6 Na, and corners with 6 Te. Through its 6 O, Te shares faces with 2 Na, edges with 6 Na, and corners with 6 Ce.", "The formation energy is relative to bcc Na, fcc Ce, trigonal Te and O₂ molecules.", "Our list of phases has no other structure of this formula, so none was compared.", "The gap in r²SCAN is typically 20 to 30% too narrow, by our tests."], "values": {"formation_energy_eV_per_atom": -2.185, "energy_above_hull_meV_per_atom": 21, "cohesive_energy_eV_per_atom": 4.73, "band_gap_eV": 2.27, "gap_is_direct": true, "least_direct_gap_eV": 2.27, "density_g_per_cm3": 5.16, "volume_Å3_per_atom": 13.19, "magnetic_order": "none", "formation_energy_with_spin_orbit_eV_per_atom": -2.18, "band_gap_with_spin_orbit_eV": 2.18, "least_direct_gap_with_spin_orbit_eV": 2.19, "dimensions_of_bonding": 3, "is_polar": false, "nearest_neighbours_Å": {"Te–O": 1.93, "Ce–O": 2.23, "Na–O": 2.38}, "neighbours": {"Na": "9 O (3 at 2.38, 3 at 2.75 and 3 at 3.05 Å) [3 more O at 3.35 Å]", "Ce": "6 O at 2.23 Å [CeO₆ octahedron]", "Te": "6 O at 1.93 Å [TeO₆ octahedron]", "O": "1 Te at 1.93 Å, 1 Ce at 2.23 Å and 3 Na (1 at 2.38, 1 at 2.75 and 1 at 3.05 Å)"}, "shortest_distances_of_other_pairs_Å": {"Na–Te": 3.37, "Na–Ce": 3.45, "Na–Na": 3.89}, "lowest_mixture_of_other_formulas": [{"formula": "Na2TeO4", "space_group": "P4_122", "share_of_atoms": 0.7, "formation_energy_eV_per_atom": -1.558, "structure_is_by_analogy": true}, {"formula": "CeO2", "space_group": "Fm-3m", "share_of_atoms": 0.3, "formation_energy_eV_per_atom": -3.718, "structure_is_from": "the Materials Project"}], "energy_above_that_mixture_meV_per_atom": 21}, "structure": {"cell": {"a": 5.706, "c": 14.038}, "sites": [["Na", "6c", 0, 0, 0.2597], ["Ce", "3a", 0, 0, 0], ["Te", "3b", 0, 0, 0.5], ["O", "18f", 0.0306, 0.4296, 0.2459]], "relaxed_in": "r²SCAN", "before_relaxation": {"source": "a calculated one from the Alexandria database", "space_group": "R-3", "cell": {"a": 5.759, "c": 14.244}, "sites": [["Na", "6c", 0, 0, 0.2567], ["Ce", "3a", 0, 0, 0], ["Te", "3b", 0, 0, 0.5], ["O", "18f", 0.0276, 0.4315, 0.2458]]}}, "notes_on_the_results": {"notes": ["No moments survive from a start with parallel spins.", "The band gap is direct, at the zone-boundary point k = (0.5, 0, 0.5). The conduction bands are as low at Γ, to within 0.01 eV. Here k is in the reciprocal axes of the conventional cell."]}, "run_times": {"relaxation_and_ground_state": ["The learned potential PET-MAD, first guess at the structure, which DFT may not use (10 atoms): 13 s on 4 vCPUs (AMD EPYC).", "r²SCAN single point, 3 runs (10 atoms): from 10 s (4×4×4 k-mesh) to 15 s (7×7×7 k-mesh) on 4 vCPUs (Intel Xeon), summing to 39 s.", "r²SCAN relaxation (10 atoms, 4×4×4 k-mesh, 5 steps): 14 s on 4 vCPUs (Intel Xeon).", "r²SCAN single point with band energies, 2 runs (10 atoms, 4×4×4 k-mesh): 14 s (bands at 89 k-points) and 20 s (bands at 73 k-points) on 4 vCPUs (Intel Xeon).", "r²SCAN+SOC single point with band energies (10 atoms, 4×4×4 k-mesh, bands at 8 k-points): 19 s on 4 vCPUs (Intel Xeon).", "Together these used 7.9 vCPU-minutes."]}}